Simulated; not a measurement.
{"formula": "Ti2Pt2InBi", "space_group": "I-42d", "property": "elastic stiffness", "method": {"name": "r²SCAN, from the stresses under strains of about 1% with the atoms relaxed, at 0 K", "program": "dft", "known_error": "In our tests of r²SCAN on semiconductors and insulators without moments, the bulk modulus was typically 6% from the measured one (167 crystals), and the shear modulus 4%, mostly too high (57)."}, "notes": ["The constants are the independent ones, in Voigt's notation, with x along a and y in the plane of a and b.", "The first three moduli are a polycrystal's, as Hill's means of Reuss's and Voigt's bounds, and they give the sound speeds and the Debye temperature. The hydrostatic bulk modulus is a single crystal's, in the limit of zero pressure. The minimum conductivity is Cahill's estimate of what vibrations alone would carry in the same solid fully disordered, at high temperature, and isn't the crystal's.", "An elastically stable crystal can still have unstable vibrations.", "The values leave out spin–orbit coupling.", "The remaining notes are on the crystal's structure and ground state.", "In an intermetallic compound, boride, carbide or silicide of a transition metal, the gap in r²SCAN can be too wide as well as too narrow."], "values": {"bulk_modulus_GPa": 135, "shear_modulus_GPa": 49.6, "young_modulus_GPa": 132, "poisson_ratio": 0.34, "elastically_stable": true, "elastic_constants_GPa": {"C11": 193, "C12": 108, "C13": 106, "C33": 189, "C44": 54.9, "C66": 54.8}, "density_g_per_cm3": 10.9, "hydrostatic_bulk_modulus_GPa": 135, "bulk_modulus_bounds_GPa": [135, 135], "shear_modulus_bounds_GPa": [49.2, 50.0], "universal_anisotropy_index": 0.08, "bulk_over_shear_modulus": 2.72, "young_moduli_along_x_y_z_GPa": [116, 116, 114], "linear_compressibilities_along_x_y_z_per_TPa": [2.41, 2.41, 2.6], "longitudinal_sound_speed_km_per_s": 4.29, "transverse_sound_speed_km_per_s": 2.13, "mean_sound_speed_km_per_s": 2.39, "debye_temperature_K": 260, "minimum_lattice_thermal_conductivity_W_per_m_K": 0.63}, "structure": {"cell": {"a": 6.258, "c": 12.563}, "sites": [["Ti", "8c", 0, 0, 0.2436], ["Pt", "8d", 0.2442, 0.25, 0.125], ["In", "4a", 0, 0, 0], ["Bi", "4b", 0, 0, 0.5]], "relaxed_in": "r²SCAN", "starting_structure": "a calculated one from the Open Quantum Materials Database"}, "ground_state": {"method": "r²SCAN", "program": "dft", "energy_above_hull_meV_per_atom": 0, "magnetic_order": "none"}, "run_times": {"this_property": ["r²SCAN relaxation in a fixed cell for the elastic constants, 5 runs (12 atoms, 200 k-points): from 9 s (1 step) to 41 s (4 steps) on 16 vCPUs (AMD EPYC), summing to 2.5 min."]}}